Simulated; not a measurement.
{"formula": "C8H12Br4", "space_group": "P2_1/c", "property": "lattice thermal conductivity", "of": {"temperature_K": 600}, "method": {"name": "the phonons' Boltzmann equation with three-phonon, four-phonon and isotope scattering, and wave-like tunnelling between branches, on forces from r²SCAN+rVV10", "program": "The DFT code, phono3py 4.13 and FourPhonon 1.3, with our own scripts for the force constants", "known_error": "In our tests near 300 K, some in PBEsol, crystals that were too anharmonic for this method or had imaginary modes came out at 0.3 to 4 times the measured value."}, "notes": ["An element's sites are numbered in the order in which the structure lists them.", "Wavevectors q are in the reciprocal axes of the conventional cell.", "The remaining notes are on the crystal's structure and ground state.", "In a crystal of molecules, the gap in r²SCAN+rVV10 was typically 35 to 45% narrower than by G₀W₀ in our tests."], "caution": "Some of these results are doubtful; see the notes after them.", "values": {"conductivity_W_per_m_K": null}, "structure": {"cell": {"a": 7.294, "b": 9.596, "c": 9.121, "beta": 118.08}, "sites": [["C", "4e", 0.0133, 0.0689, 0.409], ["C", "4e", 0.0565, 0.0326, 0.2683], ["C", "4e", 0.1708, 0.0037, 0.5779], ["C", "4e", 0.2982, 0.1058, 0.7122], ["H", "4e", 0.0052, 0.182, 0.418], ["H", "4e", 0.0532, 0.5785, 0.7431], ["H", "4e", 0.2045, 0.075, 0.2868], ["H", "4e", 0.2046, 0.1822, 0.7354], ["H", "4e", 0.2731, 0.5729, 0.0648], ["H", "4e", 0.4072, 0.0561, 0.8278], ["Br", "4e", 0.1542, 0.6163, 0.4419], ["Br", "4e", 0.4729, 0.2185, 0.6447]], "relaxed_in": "r²SCAN+rVV10", "starting_structure": "a measured one from the Crystallography Open Database"}, "ground_state": {"method": "r²SCAN+rVV10", "program": "dft", "energy_above_hull_meV_per_atom": 98, "magnetic_order": "none"}, "notes_on_the_results": {"notes": ["The conductivity isn't settled, since the calculation gives its phonons a mean width of 27.8% of their frequencies, counting none as over 100%, which is too wide for the method, whose limit is 8%. That width may be the method's error, since the crystal has stiff bonds, with phonons up to 3155 cm⁻¹, and where such bonds swing, as in a molecular ion, this method can overstate four-phonon scattering. Without four-phonon scattering, whose calculated rates are unsure once they are so high, the mean width would be 4.6%. The fitted force constants give no imaginary phonon.", "Much of the heat would pass by tunnelling between modes, which this method overestimates in a crystal of weakly bound layers, chains or molecules. The solution itself came to 2.90 W/(m K), as a mean over directions. That and the figures below may be far off, and count as no values. In our tests, crystals that were too anharmonic mostly came out at 0.4 to 0.9 times their measured conductivities, but CuI at 4 times. The force constants were fitted to the forces in 70 randomly displaced supercells, with Born charges found by perturbation theory with r²SCAN.", "By direction, the solution came to 3.03 W/(m K) along a, 3.90 along b and 1.98 along c, and its principal values are 1.76, 3.04 and 3.90. The lowest lies 3° from the normal to a and b. The lowest isn't settled, since much of it is tunnelling between modes, which this method overestimates across weakly bound layers or chains. The middle principal value, 3.04, may be too high, since 98% of it is tunnelling between modes, which this method overestimates across weakly bound chains or molecules.", "The heat capacity is 2.18 MJ/(m³ K). In displacements as large as classical thermal motion's, the cubic forces are 17% of the harmonic ones. The strongest bonds set that figure, which says little of a loosely held atom. Over all the modes, most of which carry little heat, the phonons' widths are on average 27.8% of their frequencies, and would be 4.6% without four-phonon scattering. Four-phonon collisions make 36% of the scattering of those that carry the heat.", "Half of the heat is carried by phonons below 25 cm⁻¹, and nine tenths below 56, in a spectrum that reaches 3155 and whose widest gap runs from 1459 to 3043. Half is carried by free paths of over 1.8 nm, in modes that hold 0.69% of the heat capacity. Half is carried by phonons that are faster than 1.3 km/s, and half by those that live longer than 1.5 ps. These medians follow whichever modes still carry the heat, so more scattering can raise them.", "By frequency, 32% of the heat is carried below 20 cm⁻¹, and from there, in steps of 10 cm⁻¹, the shares are 32, 10, 9, 8, 2 and 2%, with 5% above 80. By branch, counted from the lowest at each wavevector, the first 6 carry 30, 24, 11, 2, 5 and 3%, and the other 138 together 25%.", "These are the 8 modes with the largest shares of the heat on this mesh of 75 wavevectors, each with its number of equivalent wavevectors, its frequency, speed and lifetime, and their joint share: branch 2 at q = (0, 0, 1/5), ×2, 15 cm⁻¹, 1.7 km/s, 6.8 ps, 7.5%; branch 1 at q = (1/5, 1/3, 0), ×4, 16 cm⁻¹, 1.4 km/s, 4.0 ps, 6.3%; branch 3 at q = (0, 0, 1/5), ×2, 29 cm⁻¹, 2.7 km/s, 1.7 ps, 4.5%; branch 2 at q = (0, 1/3, 0), ×2, 22 cm⁻¹, 1.7 km/s, 2.1 ps, 3.9%; branch 1 at q = (0, 1/3, 0), ×2, 16 cm⁻¹, 1.3 km/s, 3.5 ps, 3.7%; branch 1 at q = (1/5, 1/3, −1/5), ×4, 14 cm⁻¹, 1.1 km/s, 3.1 ps, 3.5%; branch 1 at q = (0, 0, 1/5), ×2, 12 cm⁻¹, 1.5 km/s, 3.5 ps, 2.9%; branch 1 at q = (1/5, 0, 0), ×2, 18 cm⁻¹, 1.6 km/s, 2.3 ps, 2.7%. The modes nearest Γ also stand for the longer waves that the mesh misses, so their shares, and those of the lowest frequencies, depend on the mesh. The four-phonon rates are sampled at random, so the lifetime and share of a mode that is scattered mostly that way can be far off.", "It would be 3% higher without four-phonon scattering, the same with one isotope of each element, and the same by relaxation times. Tunnelling between modes gives 97% of it, or 2.8 W/(m K), which is left out of the shares of the heat above. In grains of 100 nm, whose walls scatter every phonon, it is 2.90 W/(m K), or 100% as much. That includes 2.8 W/(m K) of tunnelling, which was calculated again with the walls' scattering added to the modes' widths. Of the heat in those grains, tunnelling aside, half is carried below 25 cm⁻¹ and nine tenths below 57, and the lowest three branches carry 64%. Tunnelling isn't calculated again for the mean values without four-phonon scattering and with one isotope of each element, but is held at 2.8 W/(m K).", "By the fitted force constants, the lowest optical mode at Γ is 35 cm⁻¹, with 91% of its kinetic energy on Br (76% on Br2 and 15% on Br1); and the lowest mode of the waves that double the cell, at q = (0, 1/2, 0), is 23 cm⁻¹, with 77% of its kinetic energy on Br (41% on Br2 and 36% on Br1) and 20% on C. Under 40 cm⁻¹ the fit can be off by tens of cm⁻¹, and can hide a weak instability. A mode can be low because its atoms are heavy, so these shares needn't show which atom is held most loosely.", "At 600 K its phonons are strongly damped. Heat then also shifts their frequencies, which is left out, and can change the value by a third or more. The widths and the four-phonon share may be too high, and the conductivity too low, since the crystal has stiff bonds, with phonons up to 3155 cm⁻¹, and where such bonds swing, as in a molecular ion, this method can overstate four-phonon scattering. Hydrogen's zero-point motion is large, and its effect on the force constants is left out. In our test, r²SCAN gave LiH 1.5 times its measured conductivity, and NaH 3 times a pressed pellet's.", "In its harmonic spectrum, by frozen waves, a mode at Γ or on the zone's boundary is too soft, beside the calculation's noise, to be sure of its frequency or that it's real."]}, "run_times": {"this_property": ["Drawing of randomly displaced supercells: 10 s on 4 vCPUs (AMD EPYC).", "r²SCAN+rVV10 single point, 74 runs: from 6 s (144 atoms, 2 k-points) to 25 s (240 atoms, 4 k-points) on 16 vCPUs, summing to 16 min.", "r²SCAN DFPT permittivity and Born charges with their ground state (48 atoms, 20 k-points, further k-points of its own for the field's response): 19 s on 16 vCPUs (AMD EPYC).", "phono3py and FourPhonon, phonon Boltzmann transport with three-phonon scattering and randomly sampled four-phonon processes, after a fit of force constants to given forces (48 atoms, 75 three-phonon q-points): 18 min on 16 vCPUs (AMD EPYC).", "Together these used 9.1 vCPU-hours."]}}